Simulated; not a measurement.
{"formula": "Ca2ZnSi2O7", "space_group": "P-42_1m", "property": "effective masses", "method": {"name": "r²SCAN without spin–orbit coupling or phonons, as the bare bands' conductivity masses, averaged over each edge's carriers at 300 K", "program": "The DFT code and BoltzTraP2 26.3.1"}, "notes": ["A carrier's mass is the harmonic mean over directions.", "The distance to the next band is the least at one k-point, among the states within 0.1 eV of the edge.", "The remaining notes are on the crystal's structure and ground state.", "The gap in r²SCAN is typically 20 to 30% too narrow, by our tests."], "caution": "Some of these results are doubtful; see the notes after them.", "values": {"electron_mass_mₑ": 0.49, "electron_masses_by_direction_mₑ": {"in the ab plane": 0.46, "along c": 0.55}, "electron_density_of_states_mass_mₑ": 0.48, "effective_density_of_conduction_states_at_300_K_per_cm3": 8.4e+18, "conduction_bottom_at": "Γ", "distance_to_the_next_conduction_band_eV": 1.59, "hole_mass_mₑ": 3.7, "hole_masses_by_direction_mₑ": {"in the ab plane": 6.0, "along c": 2.1}, "hole_density_of_states_mass_mₑ": 4.0, "effective_density_of_valence_states_at_300_K_per_cm3": 2e+20, "valence_top_at": "Z", "distance_to_the_next_valence_band_eV": 0.0}, "structure": {"cell": {"a": 7.81, "c": 4.991}, "sites": [["Ca", "4e", 0.1679, 0.6679, 0.4964], ["Zn", "2a", 0, 0, 0], ["Si", "4e", 0.359, 0.859, 0.066], ["O", "2c", 0, 0.5, 0.8167], ["O", "4e", 0.3585, 0.8585, 0.7459], ["O", "8f", 0.0824, 0.1852, 0.7797]], "relaxed_in": "r²SCAN", "starting_structure": "a measured one from the Crystallography Open Database"}, "ground_state": {"method": "r²SCAN", "program": "dft", "energy_above_hull_meV_per_atom": 8, "magnetic_order": "none"}, "notes_on_the_results": {"on_the_method": {"known_error": "We have no test on bands as narrow as its holes', whose masses depend strongly on the functional, and whose real carriers often hop as small polarons, while in our tests the electrons' masses of 12 semiconductors were 8% off HSE06's."}}, "run_times": {"this_property": ["r²SCAN single point with band energies, 5 runs (24 atoms, 45 k-points): from 13 s (bands at 30 k-points) to 68 s (bands at 320 k-points) on 16 vCPUs, summing to 3.4 min.", "r²SCAN single point with band energies (24 atoms, 45 k-points, bands at 16 k-points): 19 s on 4 vCPUs (AMD EPYC).", "BoltzTraP2, band interpolation and Boltzmann transport (24 atoms, 5 bands, 277 irreducible k-points): 7 s on 4 vCPUs (AMD EPYC).", "Together these used 55 vCPU-minutes."]}}